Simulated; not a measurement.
{"series": "Guests making the same hops into vacancies of amorphous Ru₅₀Ti₅₀: hop 4, between sites of Ti", "what_changes": "the guest", "about": "These values are gathered from the members' own records, and the series may have further members that aren't given here. A pair of members is compared in the methods that have both. The methods disagree on it if two put it in opposite orders, each by more than any stated margin, and it's otherwise too close to tell if one is within that margin. Signs are counted likewise. A percentage is null where the mean size is within the margin. Agreement between methods doesn't show that they're right.", "quantities": [{"quantity": "the energy of putting the guest on that site, against both elements, in eV", "methods_and_checks": ["Plane-wave PAW DFT, on paths that a learned potential proposed, in cells of 100 to 120 atoms that learned potentials quenched. The other methods are single points on them, and PBEsol's and RPBE's are scaled to their own volumes. This missed its check. In 14 cases in glasses of metals alone, changes between guests in the main method's mean activation over the host's own atom were set against those in measured activation energies of diffusion (Hahn et al., 1987; Dörner and Mehrer, 1991; Sharma et al., 1994; Faupel et al., 2003). They were off by a mean of 0.28 eV, or 99% of their measured size, and 3 of the 6 over 0.3 eV had the right sign. No barrier, binding, substitution energy or vacancy's energy was checked by itself. Sites differ, and one guest's barriers in one host scatter by a median 60% of their mean."], "members": [{"member": "Li", "r²SCAN": 1.45, "PBEsol": 1.39, "RPBE": 1.28}, {"member": "Be", "r²SCAN": 0.77, "RPBE": 0.66}, {"member": "B", "r²SCAN": 1.36, "PBEsol": 1.24, "RPBE": 1.28}, {"member": "Na", "r²SCAN": 3.28, "PBEsol": 3.36, "RPBE": 3.2}, {"member": "Mg", "r²SCAN": 1.22, "PBEsol": 1.23, "RPBE": 1.11}, {"member": "Al", "r²SCAN": -0.26, "PBEsol": -0.24, "RPBE": -0.27}, {"member": "Si", "r²SCAN": -0.44, "PBEsol": -0.67, "RPBE": -0.46}, {"member": "P", "r²SCAN": -0.62, "PBEsol": -0.83, "RPBE": -0.56}, {"member": "K", "r²SCAN": 5.57, "PBEsol": 5.43, "RPBE": 5.55}, {"member": "V", "r²SCAN": 0.53, "RPBE": 0.46}, {"member": "Cr"}, {"member": "Mn"}, {"member": "Fe"}, {"member": "Co"}, {"member": "Ni"}, {"member": "Cu", "r²SCAN": 1.1, "PBEsol": 1.01, "RPBE": 0.97}, {"member": "Zn", "r²SCAN": 0.69, "PBEsol": 0.65, "RPBE": 0.66}, {"member": "Ga", "PBEsol": -0.01, "RPBE": 0.09}, {"member": "Ge", "RPBE": 0.09}, {"member": "Y", "r²SCAN": 1.63, "PBEsol": 1.52, "RPBE": 1.46}, {"member": "Zr", "r²SCAN": 0.52, "RPBE": 0.44}, {"member": "Nb", "r²SCAN": 0.64, "RPBE": 0.56}, {"member": "Mo", "r²SCAN": 1.17, "PBEsol": 1.05, "RPBE": 1.01}, {"member": "Ru", "r²SCAN": 0.94, "PBEsol": 0.87, "RPBE": 0.81}, {"member": "Rh", "PBEsol": 0.36}, {"member": "Pd", "r²SCAN": 0.62, "PBEsol": 0.49, "RPBE": 0.49}, {"member": "Ag", "r²SCAN": 1.83, "PBEsol": 1.64, "RPBE": 1.69}, {"member": "In", "r²SCAN": 1.0, "RPBE": 1.12}, {"member": "Sb", "r²SCAN": 0.62, "RPBE": 0.64}, {"member": "La", "r²SCAN": 2.29, "PBEsol": 2.0, "RPBE": 2.08}, {"member": "Hf", "PBEsol": 0.33, "RPBE": 0.29}, {"member": "Ta", "r²SCAN": 0.45, "PBEsol": 0.45, "RPBE": 0.38}, {"member": "W", "r²SCAN": 1.17, "PBEsol": 1.04, "RPBE": 1.0}, {"member": "Re", "r²SCAN": 1.12}, {"member": "Ir", "PBEsol": 0.27, "RPBE": 0.21}, {"member": "Pt", "PBEsol": -0.06, "RPBE": -0.09}, {"member": "Au", "r²SCAN": 0.97, "PBEsol": 0.85, "RPBE": 0.88}, {"member": "Bi", "r²SCAN": 2.02, "PBEsol": 1.82, "RPBE": 1.95}]}, {"quantity": "the guest's binding to the vacancy, positive where they attract, in eV", "methods_and_checks": ["Plane-wave PAW DFT, on paths that a learned potential proposed, in cells of 100 to 120 atoms that learned potentials quenched. The other methods are single points on them, and PBEsol's and RPBE's are scaled to their own volumes. This missed its check. In 14 cases in glasses of metals alone, changes between guests in the main method's mean activation over the host's own atom were set against those in measured activation energies of diffusion (Hahn et al., 1987; Dörner and Mehrer, 1991; Sharma et al., 1994; Faupel et al., 2003). They were off by a mean of 0.28 eV, or 99% of their measured size, and 3 of the 6 over 0.3 eV had the right sign. No barrier, binding, substitution energy or vacancy's energy was checked by itself. Sites differ, and one guest's barriers in one host scatter by a median 60% of their mean."]}, {"quantity": "the hop's barrier, in eV", "methods_and_checks": ["Plane-wave PAW DFT, on paths that a learned potential proposed, in cells of 100 to 120 atoms that learned potentials quenched. The other methods are single points on them, and PBEsol's and RPBE's are scaled to their own volumes. This missed its check. In 14 cases in glasses of metals alone, changes between guests in the main method's mean activation over the host's own atom were set against those in measured activation energies of diffusion (Hahn et al., 1987; Dörner and Mehrer, 1991; Sharma et al., 1994; Faupel et al., 2003). They were off by a mean of 0.28 eV, or 99% of their measured size, and 3 of the 6 over 0.3 eV had the right sign. No barrier, binding, substitution energy or vacancy's energy was checked by itself. Sites differ, and one guest's barriers in one host scatter by a median 60% of their mean."], "members": [{"member": "Li", "r²SCAN": 0.58, "PBEsol": 0.58, "RPBE": 0.54}, {"member": "Be", "r²SCAN": 0.96, "PBEsol": 0.9, "RPBE": 0.85}, {"member": "B", "RPBE": 0.29}, {"member": "Na", "note": "Its record lists a doubt.", "PBEsol": 0.07}, {"member": "Mg", "PBEsol": 0.38}, {"member": "Al", "r²SCAN": 1.23, "RPBE": 1.06}, {"member": "Si", "note": "Beside this guest, a host atom (Ru) moved into the vacancy, so the guest doesn't make this hop."}, {"member": "P", "note": "Beside this guest, a host atom (Ru) moved into the vacancy, so the guest doesn't make this hop."}, {"member": "K", "note": "The guest hardly rests at its start, as its path rises by under 0.05 eV, on the band or in the single points."}, {"member": "Ti", "PBEsol": 0.94, "RPBE": 0.91}, {"member": "V", "note": "Beside this guest, a host atom (Ru) moved into the vacancy, so the guest doesn't make this hop."}, {"member": "Cr"}, {"member": "Mn"}, {"member": "Fe"}, {"member": "Co"}, {"member": "Ni"}, {"member": "Cu", "PBEsol": 0.98, "RPBE": 0.82}, {"member": "Zn", "PBEsol": 0.94, "RPBE": 0.85}, {"member": "Ga", "r²SCAN": 1.04, "PBEsol": 0.95, "RPBE": 0.88}, {"member": "Ge", "PBEsol": 0.92, "RPBE": 0.84}, {"member": "Y", "note": "Beside this guest, a host atom (Ru) moved into the vacancy, so the guest doesn't make this hop."}, {"member": "Zr", "note": "Its record lists a doubt.", "r²SCAN": 0.34, "PBEsol": 0.36, "RPBE": 0.32}, {"member": "Nb", "r²SCAN": 1.14, "PBEsol": 1.07, "RPBE": 1.05}, {"member": "Mo", "note": "Beside this guest, a host atom (Ru) moved into the vacancy, so the guest doesn't make this hop."}, {"member": "Ru", "r²SCAN": 1.4, "PBEsol": 1.35, "RPBE": 1.22}, {"member": "Rh", "r²SCAN": 1.12, "RPBE": 0.96}, {"member": "Pd", "r²SCAN": 1.01, "RPBE": 0.86}, {"member": "Ag", "r²SCAN": 0.69, "PBEsol": 0.72, "RPBE": 0.56}, {"member": "In", "PBEsol": 1.15}, {"member": "Sb", "r²SCAN": 0.8, "PBEsol": 0.74, "RPBE": 0.65}, {"member": "La", "note": "Beside this guest, a host atom (Ru) moved into the vacancy, so the guest doesn't make this hop."}, {"member": "Hf", "note": "Its record lists a doubt.", "PBEsol": 0.49, "RPBE": 0.45}, {"member": "Ta", "note": "Beside this guest, a host atom (Ru) moved into the vacancy, so the guest doesn't make this hop."}, {"member": "W", "note": "Beside this guest, a host atom (Ru) moved into the vacancy, so the guest doesn't make this hop."}, {"member": "Re", "note": "Beside this guest, a host atom (Ru) moved into the vacancy, so the guest doesn't make this hop."}, {"member": "Ir", "r²SCAN": 1.53, "PBEsol": 1.48, "RPBE": 1.35}, {"member": "Pt", "r²SCAN": 1.2, "PBEsol": 1.19, "RPBE": 1.05}, {"member": "Au", "r²SCAN": 0.94, "PBEsol": 0.95, "RPBE": 0.79}, {"member": "Bi", "r²SCAN": 0.41, "PBEsol": 0.37}]}, {"quantity": "the energy of forming the vacancy beside the guest and making the hop, over that for the host's own atom, in eV", "methods_and_checks": ["Plane-wave PAW DFT, on paths that a learned potential proposed, in cells of 100 to 120 atoms that learned potentials quenched. The other methods are single points on them, and PBEsol's and RPBE's are scaled to their own volumes. This missed its check. In 14 cases in glasses of metals alone, changes between guests in the main method's mean activation over the host's own atom were set against those in measured activation energies of diffusion (Hahn et al., 1987; Dörner and Mehrer, 1991; Sharma et al., 1994; Faupel et al., 2003). They were off by a mean of 0.28 eV, or 99% of their measured size, and 3 of the 6 over 0.3 eV had the right sign. No barrier, binding, substitution energy or vacancy's energy was checked by itself. Sites differ, and one guest's barriers in one host scatter by a median 60% of their mean."], "members": [{"member": "Li"}, {"member": "Be", "PBEsol": -0.27, "RPBE": -0.29}, {"member": "B", "PBEsol": -1.2, "RPBE": -1.22}, {"member": "Na", "note": "Its record lists a doubt.", "PBEsol": -0.89, "RPBE": -0.92}, {"member": "Mg", "PBEsol": -0.54, "RPBE": -0.6}, {"member": "Al", "PBEsol": 0.09, "RPBE": 0.07}, {"member": "Si", "note": "Beside this guest, a host atom (Ru) moved into the vacancy, so the guest doesn't make this hop."}, {"member": "P", "note": "Beside this guest, a host atom (Ru) moved into the vacancy, so the guest doesn't make this hop."}, {"member": "K", "note": "The guest hardly rests at its start, as its path rises by under 0.05 eV, on the band or in the single points."}, {"member": "V", "note": "Beside this guest, a host atom (Ru) moved into the vacancy, so the guest doesn't make this hop."}, {"member": "Cr"}, {"member": "Mn"}, {"member": "Fe"}, {"member": "Co"}, {"member": "Ni"}, {"member": "Cu", "PBEsol": -0.01, "RPBE": -0.15}, {"member": "Zn", "PBEsol": -0.03, "RPBE": -0.08}, {"member": "Ga", "RPBE": -0.15}, {"member": "Ge", "PBEsol": -0.25}, {"member": "Y", "note": "Beside this guest, a host atom (Ru) moved into the vacancy, so the guest doesn't make this hop."}, {"member": "Zr", "note": "Its record lists a doubt.", "PBEsol": -0.59, "RPBE": -0.59}, {"member": "Nb", "PBEsol": 0.18}, {"member": "Mo", "note": "Beside this guest, a host atom (Ru) moved into the vacancy, so the guest doesn't make this hop."}, {"member": "Ru", "PBEsol": 0.37}, {"member": "Rh", "r²SCAN": 0.0}, {"member": "Pd"}, {"member": "Ag", "PBEsol": -0.33, "RPBE": -0.48}, {"member": "In", "RPBE": 0.03}, {"member": "Sb", "PBEsol": -0.53, "RPBE": -0.6}, {"member": "La", "note": "Beside this guest, a host atom (Ru) moved into the vacancy, so the guest doesn't make this hop."}, {"member": "Hf", "note": "Its record lists a doubt.", "PBEsol": -0.42, "RPBE": -0.43}, {"member": "Ta", "note": "Beside this guest, a host atom (Ru) moved into the vacancy, so the guest doesn't make this hop."}, {"member": "W", "note": "Beside this guest, a host atom (Ru) moved into the vacancy, so the guest doesn't make this hop."}, {"member": "Re", "note": "Beside this guest, a host atom (Ru) moved into the vacancy, so the guest doesn't make this hop."}, {"member": "Ir", "RPBE": 0.39}, {"member": "Pt", "PBEsol": 0.16}, {"member": "Au"}, {"member": "Bi", "PBEsol": -0.97, "RPBE": -1.04}]}]}